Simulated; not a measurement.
{"material": "amorphous Ti₀.₉Zn₀.₁O₁.₃₈N₀.₃₅ on GaN", "family": "amorphous insulators on GaN and silicon carbide", "design": {"channel": "GaN", "host": "Ti", "guest": "Zn", "share": 0.1, "nitrogen": 0.2}, "what": "one cell of amorphous Ti₀.₉Zn₀.₁O₁.₃₈N₀.₃₅", "formula": "Ti36Zn4N14O55", "method": "Quenched from the melt with the learned potential PET-MAD, which also gave the vibrations, and relaxed with its cell in r²SCAN (our DFT code). The gap with vibrations is from one snapshot, so its difference from the gap at rest is noisy. A gap is at Γ. It passes over one filled level for every 20 anions, and up to as many empty ones that are spread over fewer than ten atoms. The optical permittivity is from r²SCAN in VASP.", "check_against_measurements": {"summary": "Barriers for holes were compared with 18 photoemission values from three groups, mostly of simple oxides on GaN. A change of insulator within one group's values was 0.63 eV off, against 1.03 eV for predicting no change, but among the metal oxides alone it was hardly better than predicting no change. Barriers for electrons failed the same check (1.6 eV off, no better than no change), and oxynitrides, the interface's own dipole and the other properties are unchecked.", "properties": {"barrier for holes": {"bar": "missed, with an error in a change of 0.63 eV, where 0.5 was allowed and predicting no change gives 1.03", "least_change_taken_as_resolved": "0.65 eV"}}, "failed": {"barrier for electrons": "an error in a change of 1.63 eV, against a bar of 0.50 and 1.60 for predicting no change"}}, "known_limit": "Against 12 measured cases on GaN and SiC, ten of this method's conduction edges were within about 0.8 eV, as often high as low. MgO's was about 3 eV too low, and that of an oxide of Al and Ti 1.5 eV too high. So a change in the barrier for electrons between insulators was no better than predicting none.", "caveats": ["By our own rule, a cell is partly crystallised if its cations' strongest Bragg peak is over half a perfect crystal's. Glassy ones have 0.15 to 0.4 of it, and some lie between.", "The hybrid's gaps of these glasses can miss those of real films by about 2 eV either way. Silica's is 9.9 eV against a measured 8.9 (Afanas'ev and Stesmans, 2000), and MgO's barriers on GaN are 2.3 eV for holes and 0.1 for electrons, against a measured 1.2 and 2.8 (Supardan and colleagues, 2019)."], "quench_ps": 15.0, "partly_crystallised": false, "gap_ev": {"r2scan": 2.567, "hse06": 3.521, "dielectric_dependent_pbe0": 3.678, "dielectric_dependent_pbe0_with_vibrations": 3.555}, "cations": {"Ti": {"anions_around": 5.556, "median_bond_angstrom": 1.95}, "Zn": {"anions_around": 3.75, "median_bond_angstrom": 1.983}}, "largest_force_left_ev_angstrom": 0.051, "structure_from_learned_potential": {"lattice_angstrom": [[11.061, 0.0, 0.0], [0.0, 11.061, 0.0], [0.0, 0.0, 11.061]], "sites_fractional": [["Ti", 0.4139, 0.89, 0.3616], ["N", 0.3788, 0.4593, 0.7565], ["N", 0.857, 0.3972, 0.5632], ["Ti", 0.1317, 0.2469, 0.5565], ["O", 0.4137, 0.039, 0.0775], ["N", 0.5179, 0.7732, 0.6527], ["O", 0.4396, 0.5558, 0.0299], ["O", 0.9918, 0.5453, 0.881], ["O", 0.8313, 0.8993, 0.9892], ["O", 0.4724, 0.3485, 0.2418], ["Zn", 0.3397, 0.8227, 0.6293], ["O", 0.4656, 0.1087, 0.8083], ["O", 0.0135, 0.6682, 0.6524], ["N", 0.0065, 0.1976, 0.6592], ["O", 0.9564, 0.7744, 0.8654], ["Ti", 0.6924, 0.8653, 0.2445], ["Ti", 0.465, 0.585, 0.6541], ["O", 0.3047, 0.9221, 0.4895], ["Ti", 0.9058, 0.6479, 0.7771], ["Ti", 0.4359, 0.1852, 0.2783], ["O", 0.3616, 0.5725, 0.2789], ["Ti", 0.6917, 0.0878, 0.0882], ["Ti", 0.8184, 0.8836, 0.8248], ["Zn", 0.9222, 0.0495, 0.231], ["Ti", 0.9263, 0.2885, 0.1155], ["O", 0.7606, 0.371, 0.0906], ["O", 0.6747, 0.1302, 0.9201], ["O", 0.1444, 0.5764, 0.4352], ["Ti", 0.8389, 0.4708, 0.963], ["Ti", 0.3867, 0.469, 0.1561], ["O", 0.5135, 0.0346, 0.3411], ["O", 0.6576, 0.9363, 0.7971], ["O", 0.7565, 0.0307, 0.2505], ["Ti", 0.1566, 0.9479, 0.3931], ["Ti", 0.2156, 0.3081, 0.0057], ["O", 0.0604, 0.943, 0.5689], ["Ti", 0.8494, 0.2767, 0.4242], ["O", 0.7663, 0.4275, 0.3445], ["N", 0.2858, 0.9095, 0.2628], ["N", 0.0595, 0.34, 0.4257], ["Ti", 0.6521, 0.3693, 0.2248], ["Ti", 0.9324, 0.0302, 0.6138], ["O", 0.6345, 0.9362, 0.091], ["O", 0.8001, 0.625, 0.0015], ["Ti", 0.2678, 0.8058, 0.9007], ["Ti", 0.6136, 0.1227, 0.7376], ["Ti", 0.1183, 0.2063, 0.2899], ["Ti", 0.0239, 0.489, 0.5033], ["O", 0.4182, 0.2283, 0.4357], ["Ti", 0.479, 0.4682, 0.8948], ["N", 0.5281, 0.7928, 0.2344], ["O", 0.5561, 0.2759, 0.6602], ["Ti", 0.8946, 0.7539, 0.05], ["Ti", 0.4165, 0.3202, 0.5704], ["Ti", 0.971, 0.7835, 0.5339], ["O", 0.5929, 0.521, 0.2077], ["Ti", 0.3069, 0.5949, 0.4549], ["O", 0.6559, 0.6499, 0.41], ["O", 0.2085, 0.9015, 0.0198], ["O", 0.625, 0.3927, 0.8737], ["O", 0.9696, 0.4565, 0.0793], ["O", 0.748, 0.7274, 0.7827], ["N", 0.2942, 0.6399, 0.6351], ["O", 0.6813, 0.2313, 0.3792], ["O", 0.0482, 0.6888, 0.0794], ["N", 0.278, 0.1848, 0.2219], ["O", 0.846, 0.1075, 0.4815], ["N", 0.769, 0.2324, 0.7346], ["O", 0.6396, 0.5115, 0.6063], ["O", 0.0516, 0.8219, 0.3882], ["O", 0.1536, 0.124, 0.4426], ["Ti", 0.6843, 0.3854, 0.7154], ["N", 0.9238, 0.239, 0.272], ["O", 0.2225, 0.4574, 0.1085], ["Zn", 0.472, 0.8652, 0.0818], ["Zn", 0.6684, 0.8415, 0.5792], ["O", 0.9028, 0.0297, 0.7913], ["O", 0.4406, 0.8112, 0.9189], ["O", 0.6228, 0.0508, 0.5852], ["O", 0.8171, 0.4841, 0.7838], ["O", 0.2762, 0.2654, 0.6309], ["O", 0.595, 0.1971, 0.158], ["O", 0.3976, 0.3217, 0.9956], ["O", 0.2479, 0.1501, 0.9482], ["O", 0.8236, 0.7801, 0.1993], ["O", 0.896, 0.6223, 0.4667], ["O", 0.5404, 0.6077, 0.8169], ["Ti", 0.2242, 0.5293, 0.7501], ["Ti", 0.2354, 0.0149, 0.1415], ["O", 0.688, 0.8945, 0.4118], ["N", 0.0894, 0.0352, 0.2409], ["O", 0.2141, 0.636, 0.8894], ["N", 0.4166, 0.48, 0.5092], ["Ti", 0.525, 0.646, 0.31], ["O", 0.089, 0.433, 0.655], ["Ti", 0.6709, 0.0684, 0.4262], ["Ti", 0.5738, 0.7774, 0.8057], ["Ti", 0.4083, 0.1505, 0.9561], ["Ti", 0.9394, 0.3394, 0.713], ["N", 0.8466, 0.871, 0.6099], ["O", 0.8589, 0.1374, 0.0557], ["O", 0.088, 0.2514, 0.1033], ["O", 0.4169, 0.7259, 0.4295], ["Ti", 0.1039, 0.5525, 0.0114], ["O", 0.2475, 0.8741, 0.7651], ["O", 0.9207, 0.3066, 0.8994], ["Ti", 0.8368, 0.1627, 0.8759], ["Ti", 0.756, 0.5334, 0.4745], ["O", 0.1677, 0.4019, 0.8886]]}, "structure_after_r2scan": {"lattice_angstrom": [[11.162, -0.053, 0.324], [-0.053, 11.096, -0.034], [0.324, -0.034, 11.051]], "sites_fractional": [["Ti", 0.4094, 0.8901, 0.3608], ["N", 0.4042, 0.4503, 0.7577], ["N", 0.8517, 0.3916, 0.5477], ["Ti", 0.1411, 0.2558, 0.5453], ["O", 0.4117, 0.0273, 0.076], ["N", 0.5205, 0.7701, 0.6523], ["O", 0.4403, 0.56, 0.0449], ["O", 0.9978, 0.5475, 0.8769], ["O", 0.8246, 0.9015, 0.9931], ["O", 0.4722, 0.3539, 0.2485], ["Zn", 0.3395, 0.8103, 0.6251], ["O", 0.4734, 0.1278, 0.8254], ["O", 0.9945, 0.6783, 0.6484], ["N", 0.0024, 0.1972, 0.633], ["O", 0.9506, 0.7764, 0.8669], ["Ti", 0.6875, 0.8671, 0.2377], ["Ti", 0.4779, 0.5868, 0.6581], ["O", 0.2966, 0.9137, 0.4904], ["Ti", 0.901, 0.6445, 0.7806], ["Ti", 0.4312, 0.1938, 0.2923], ["O", 0.3659, 0.5648, 0.2896], ["Ti", 0.695, 0.0892, 0.0927], ["Ti", 0.8176, 0.8845, 0.8337], ["Zn", 0.9245, 0.0534, 0.2448], ["Ti", 0.9265, 0.2883, 0.1248], ["O", 0.7661, 0.3669, 0.0909], ["O", 0.6857, 0.1247, 0.9254], ["O", 0.1511, 0.5919, 0.4502], ["Ti", 0.8503, 0.464, 0.9605], ["Ti", 0.3759, 0.4647, 0.1597], ["O", 0.4998, 0.0405, 0.3457], ["O", 0.6574, 0.9405, 0.7958], ["O", 0.7583, 0.0302, 0.2462], ["Ti", 0.1551, 0.9486, 0.3912], ["Ti", 0.2175, 0.31, 0.0119], ["O", 0.0504, 0.9433, 0.5585], ["Ti", 0.8206, 0.2708, 0.4216], ["O", 0.7532, 0.4243, 0.3447], ["N", 0.2882, 0.9133, 0.2621], ["N", 0.0968, 0.3496, 0.4138], ["Ti", 0.6471, 0.3711, 0.2241], ["Ti", 0.9178, 0.0257, 0.6014], ["O", 0.6279, 0.9412, 0.0961], ["O", 0.8047, 0.6193, 0.9977], ["Ti", 0.2716, 0.7961, 0.903], ["Ti", 0.6193, 0.1175, 0.7454], ["Ti", 0.1268, 0.2107, 0.2883], ["Ti", 0.0294, 0.4891, 0.4909], ["O", 0.3962, 0.2353, 0.4518], ["Ti", 0.4851, 0.4777, 0.9027], ["N", 0.5271, 0.7856, 0.2354], ["O", 0.5637, 0.2818, 0.6556], ["Ti", 0.894, 0.7499, 0.0455], ["Ti", 0.4255, 0.3351, 0.5784], ["Ti", 0.9669, 0.7825, 0.5201], ["O", 0.6039, 0.5249, 0.21], ["Ti", 0.3138, 0.591, 0.4656], ["O", 0.6563, 0.6541, 0.4201], ["O", 0.2058, 0.8942, 0.0232], ["O", 0.621, 0.3913, 0.8795], ["O", 0.9739, 0.4488, 0.0724], ["O", 0.7484, 0.7324, 0.7848], ["N", 0.3024, 0.6214, 0.6428], ["O", 0.662, 0.2279, 0.3772], ["O", 0.0435, 0.6889, 0.0744], ["N", 0.2855, 0.1951, 0.2186], ["O", 0.824, 0.1049, 0.4773], ["N", 0.7657, 0.2294, 0.736], ["O", 0.651, 0.5187, 0.6166], ["O", 0.0539, 0.8212, 0.3758], ["O", 0.1625, 0.1264, 0.4392], ["Ti", 0.6817, 0.3841, 0.719], ["N", 0.9231, 0.2423, 0.2829], ["O", 0.2171, 0.4618, 0.1089], ["Zn", 0.4721, 0.8572, 0.0846], ["Zn", 0.6717, 0.8051, 0.5539], ["O", 0.9002, 0.0262, 0.7803], ["O", 0.4409, 0.8121, 0.9203], ["O", 0.6059, 0.055, 0.5905], ["O", 0.8201, 0.4804, 0.783], ["O", 0.2618, 0.334, 0.6362], ["O", 0.5856, 0.1962, 0.1523], ["O", 0.3957, 0.3318, 0.0078], ["O", 0.2579, 0.1506, 0.966], ["O", 0.8158, 0.7767, 0.1962], ["O", 0.9022, 0.6149, 0.4536], ["O", 0.5435, 0.6147, 0.8241], ["Ti", 0.2431, 0.4868, 0.7421], ["Ti", 0.2363, 0.0093, 0.1355], ["O", 0.6621, 0.8964, 0.4059], ["N", 0.0917, 0.0378, 0.2429], ["O", 0.2262, 0.6263, 0.8934], ["N", 0.4463, 0.4855, 0.507], ["Ti", 0.529, 0.6406, 0.3162], ["O", 0.0666, 0.4375, 0.6463], ["Ti", 0.6535, 0.0637, 0.4325], ["Ti", 0.5749, 0.7842, 0.8027], ["Ti", 0.418, 0.1573, 0.9786], ["Ti", 0.9327, 0.3347, 0.6949], ["N", 0.8354, 0.8716, 0.5819], ["O", 0.8641, 0.1451, 0.0537], ["O", 0.0889, 0.2516, 0.1109], ["O", 0.4127, 0.7252, 0.4348], ["Ti", 0.1069, 0.5559, 0.0028], ["O", 0.2535, 0.8632, 0.7682], ["O", 0.9268, 0.3062, 0.881], ["Ti", 0.8436, 0.163, 0.8733], ["Ti", 0.7589, 0.5317, 0.4724], ["O", 0.175, 0.3958, 0.8868]]}, "run_times": ["r²SCAN and HSE06 on the channel's crystal in our DFT code (4 atoms): 11 s on 16 vCPUs (Intel Xeon).", "melt, quench and vibrations of the glass with PET-MAD, 6 runs (109 atoms): 2,944 to 3,206 s each on 4 vCPUs (AMD EPYC).", "r²SCAN relaxation of the glass in our DFT code, 6 runs (109 atoms): 180 to 364 s each on 16 vCPUs (AMD EPYC).", "levels of the glass in our DFT code, once with HSE06 and twice with dielectric-dependent PBE0, 6 runs (109 atoms): 330 to 1,039 s each on 16 vCPUs (AMD EPYC, Intel Xeon).", "melt and quench of the insulator on the channel with PET-MAD, 10 runs (291 atoms): 1,472 to 1,752 s each on 16 vCPUs (AMD EPYC).", "r²SCAN relaxation of the stack in our DFT code, 10 runs (381 atoms): 394 to 645 s each on 16 vCPUs (AMD EPYC, Intel Xeon)."]}